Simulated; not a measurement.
{"formula": "Al2Se3", "space_group": "Imm2", "property": "relaxed structure and formation energy", "method": {"name": "r²SCAN+rVV10", "program": "dft"}, "notes": ["A learned potential took the relaxation's first steps, and DFT finished it. No distortion of lower symmetry was looked for, except any that an order of spins or orbitals brings, so the crystal may be unstable against one.", "The hull is built from a list of measured and predicted phases of these elements, in the same method. Most of those were relaxed by a learned potential and then loosely by DFT, which in a few left the potential's cell as it was.", "A label such as Se1 counts that element's sites, in the structure's order.", "The formation energy is relative to fcc Al and trigonal Se.", "The gap in r²SCAN+rVV10 is typically 20 to 30% too narrow, by our tests."], "values": {"formation_energy_eV_per_atom": -0.987, "energy_above_hull_meV_per_atom": 9, "cohesive_energy_eV_per_atom": 4.11, "band_gap_eV": 1.9, "gap_is_direct": true, "least_direct_gap_eV": 1.9, "density_g_per_cm3": 3.9, "volume_Å3_per_atom": 24.77, "magnetic_order": "none", "dimensions_of_bonding": 3, "is_polar": true, "nearest_neighbours_Å": {"Al–Se": 2.31}, "neighbours": {"Al": "4 Se (1 at 2.31 and 3 at 2.43 Å) [AlSe₄ tetrahedron, angles 104 to 113°]", "Se1": "2 Al at 2.31 Å (106° apart)", "Se2": "3 Al at 2.43 Å"}, "shortest_distances_of_other_pairs_Å": {"Al–Al": 3.69}, "lowest_mixture_of_other_formulas": [{"formula": "Al7Se10", "space_group": "R32", "share_of_atoms": 0.971, "formation_energy_eV_per_atom": -0.971, "structure_is_by_analogy": true}, {"formula": "Se", "share_of_atoms": 0.029}], "energy_above_that_mixture_meV_per_atom": -44}, "measured": ["Measured on Al2Se3 (wurtzite, P63mc): band gap 3.1 eV (298 K).", "Measured on Al2Se3 (defect wurtzite, P63mc): band gap 3.1 eV (300 K).", "Measured on Al2Se3 (phase not stated): cohesive energy 3.93 eV per atom (heats of formation).", "Measured on Al2Se3 (α): density 3.91 g/cm³.", "Measured on Al2Se3 (defect wurtzite, P63mc): density 3.91 g/cm³.", "Measured on Al2Se3 (wurtzite, P63mc): density 3.9 g/cm³.", "Measured on Al2Se3 (phase not stated): formation enthalpy -135 kcal/mol (298 K).", "Measured on Al2Se3 (monoclinic, Cc): formation enthalpy -566.9 kJ/mol (298.15 K).", "Measured on Al2Se3 (hexagonal): formation enthalpy -567 kJ/mol (298.15 K).", "Measured on Al2Se3 (Cc): volume 24.63 Å³/atom (diffraction)."], "structure": {"cell": {"a": 3.834, "b": 11.582, "c": 5.579}, "sites": [["Al", "4d", 0, 0.1594, 0], ["Se", "2a", 0, 0, 0.25], ["Se", "4d", 0, 0.337, 0.2312]], "relaxed_in": "r²SCAN+rVV10", "before_relaxation": {"source": "a guess, made by putting other elements into another crystal's structure, and relaxing or resizing it with learned potentials", "space_group": "Imm2", "cell": {"a": 3.851, "b": 11.665, "c": 5.635}, "sites": [["Al", "4d", 0, 0.1595, 0], ["Se", "2a", 0, 0, 0.2453], ["Se", "4d", 0, 0.3352, 0.2345]]}}, "notes_on_the_results": {"notes": ["Through its 4 Se, Al shares corners with 7 Al (Al–Se–Al 104 to 110°).", "The crystal lies 9 meV per atom above another structure of this formula, one built by analogy with a form of GaCrSe₃, in space group Pnma. That structure has a formation energy of −0.996 eV per atom and 23.8 Å³ per atom, and is listed with 20 atoms in its primitive cell. On its own mesh of k-points, that structure's gap is 2.8 eV in r²SCAN+rVV10.", "Another structure of this formula, a measured one (COD 2310488) in space group Cc, lies 4 meV per atom below the crystal, which counts as a tie, and has nearly the same volume.", "The relaxed crystal is itself among the listed phases, one built by analogy with a form of Ga₂Se₃.", "No moments survive from a start with parallel spins.", "The band gap is direct, at the zone-boundary point k = (0, 1, 0). Here k is in the reciprocal axes of the conventional cell."], "on_the_method": {"known_error": "On compounds with a large volume per atom in our tests, it missed measured formation enthalpies by 0.06 eV per atom and volumes by 1.7% on average. Its competing phases and elements may have used any of our builds. Put on one zero, their energies agreed within 0.13 meV per atom in nine of ten, but about one magnetic run in fifty ended in another state."}}, "run_times": {"relaxation_and_ground_state": ["The learned potential PET-MAD, first guess at the structure, which DFT may not use (5 atoms): 15 s on 4 vCPUs (AMD EPYC).", "r²SCAN+rVV10 single point, 2 runs (5 atoms): 8 s (64 k-points, spin-polarised) and 8 s (320 k-points) on 4 vCPUs (AMD EPYC).", "r²SCAN+rVV10 relaxation (5 atoms, 64 k-points, 6 steps): 11 s on 4 vCPUs (AMD EPYC).", "r²SCAN+rVV10 single point with band energies, 2 runs (5 atoms, 64 k-points): 6 s (bands at 19 k-points) and 9 s (bands at 96 k-points) on 4 vCPUs (AMD EPYC).", "Together these used 3.8 vCPU-minutes."]}}